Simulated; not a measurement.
{"material": "amorphous SiO₂/largely crystalline HfO₂ with an oxide layer of 50% Ga and 50% Y", "family": "dipole layers between amorphous silica and largely crystalline hafnia", "design": {"dopant": "Ga", "codopant": "Y", "share": 50}, "added_cations_1e14_per_cm2": {"Ga": 3.63, "Y": 3.63}, "method": "Learned potentials made this structure. NEP89 quenched the two films, and PET-MAD relaxed them, and then, with every mass set to 25 u, melted the middle of the stack at 5000 K, held it at 3200 K for 4.5 ps, cooled it to 1400 K in 9 ps and then to 100 K, and relaxed it. r²SCAN at 500 eV (PAW, Γ point, dipole correction) then relaxed it for up to 12 steps, towards 0.12 eV/Å. Atoms tagged 0 stayed where the potentials put them, and those tagged 2 moved as one body. The undoped stacks' and crystalline oxides' values were calculated beforehand in the DFT code, with the same PAW files. A threshold shift is the vacuum step of a blank, which is the same stack with a layer of HfO₂, less this stack's.", "check_against_measurements": "This method missed its check: for six elements, differences between mean shifts were 0.32 V off, where 0.25 was allowed and predicting no change gives 0.44. That supports a large change's direction, and not its size. The other quantities are unchecked. No measured shift was compared for Ga. Measured with Y alone, in other stacks: −0.14 V for 0.1 nm of its oxide, and −0.22 V for 0.7 nm (Zheng et al., IEEE Transactions on Electron Devices, 2022).", "limits": "There is no silicon channel, gate metal or fixed charge, and the layer was put at the interface by hand. The potentials have no explicit long-range electrostatics. PET-MAD's energies favour large dipoles more than r²SCAN's do, so it probably exaggerates differences between layers. The slab's free faces can set its gap. The melt's height is fixed by an assumed volume for each oxide, which the added thickness mostly repeats.", "note": "This is one small glass. Its step scatters from glass to glass by 0.6 to 1.2 V, depending on the layer, so only the mean of many is a prediction. A state's shares are as the DFT code divides it among the atoms, and another division would give other shares.", "zero_of_the_shifts": "The blank only adds HfO₂ to HfO₂, which should shift nothing, yet its vacuum step lies 0.26 ± 0.05 V from that of the stack with no layer, for an unknown cause. So the zero of these shifts is unsure by about that much, and those from the blank were mostly more negative than the measured ones. This layer's mean shift is negative from the blank and positive from the stack with no layer, so the calculation doesn't show which way it moves a threshold.", "threshold_shift_of_all_cells_V": {"mean": -0.249, "standard_error": 0.071, "cells": 126, "mean_from_the_stack_with_no_layer": 0.009}, "r2SCAN": {"vacuum_step_hafnia_less_silica_eV": -1.025, "slab_gap_eV": 3.267, "highest_filled_state_shares": {"O": 0.95, "Si": 0.0, "Hf": 0.05, "Ga": 0.0, "Y": 0.0}, "lowest_empty_state_shares": {"O": 0.56, "Si": 0.01, "Hf": 0.15, "Ga": 0.26, "Y": 0.02}, "threshold_shift_V": -0.204, "largest_force_left_eV_per_angstrom": 0.096, "dopants": {"Ga": {"effective_coordination_number": 3.83, "oxygen_bond_angstrom": 1.869, "share_of_its_oxygens_on_Si": 0.14, "share_of_its_oxygens_on_Hf": 0.86}, "Y": {"effective_coordination_number": 5.43, "oxygen_bond_angstrom": 2.273, "share_of_its_oxygens_on_Si": 0.05, "share_of_its_oxygens_on_Hf": 0.89}}, "Si_O_Si_bridges": 43, "oxygens_on_one_Si": 10, "O_O_bonds": 0}, "structure_from_the_learned_potentials": {"cell_angstrom": [10.5, 10.5, 29.0], "elements": "O Si O O Si Si O O O O O Si O Si O Si O O Si O O O O Si Si O Si O Si O Si O O O Si Si O O Si O O O Si O Si O Si Si Si O O O Si Si O O O Si O O O O O O O Si O O O O O O O O O Hf Hf O O O O O O O O Hf O O O O O O O Hf O O O O O O Hf Hf O O O O Hf O Hf Hf O O O Hf Hf O O O O Hf O O O Hf O Hf O O O Hf Hf Hf O Hf O Hf O Hf Hf Hf Hf O O Hf Ga Ga Y O O O Ga O O Y O O O O Y O O O Y Ga", "tags": "10000011001001100010110110111100101010111001000100110000111000100000101021221112222212211222121221111221111112211112122111212222222222111122111111111111111111111111", "positions_angstrom": [[8.421, 9.309, 9.76], [5.124, 1.172, 6.345], [5.323, 3.706, 8.683], [8.865, 1.651, 6.048], [7.66, 2.62, 6.567], [10.136, 1.412, 7.018], [7.4, 2.082, 12.426], [3.378, 0.531, 10.53], [8.237, 4.099, 6.315], [4.528, 6.225, 8.689], [2.874, 6.252, 14.793], [8.641, 9.618, 8.175], [7.549, 8.554, 5.324], [2.416, 1.543, 11.389], [3.204, 2.841, 11.942], [0.167, 6.698, 8.709], [8.772, 8.165, 7.473], [3.753, 8.69, 9.15], [2.767, 9.909, 9.522], [9.89, 0.076, 7.897], [10.132, 4.199, 10.319], [5.08, 1.042, 12.989], [0.75, 8.021, 7.913], [10.412, 4.517, 11.901], [0.782, 8.174, 11.253], [2.434, 0.303, 8.209], [7.205, 8.826, 10.752], [7.491, 7.83, 12.011], [3.048, 4.432, 11.612], [3.167, 4.452, 9.998], [5.025, 7.752, 8.734], [9.002, 6.321, 5.505], [5.893, 1.888, 10.42], [10.246, 2.674, 8.047], [8.965, 1.92, 12.087], [6.013, 2.256, 8.88], [9.189, 1.803, 10.477], [3.163, 4.462, 7.286], [10.357, 2.673, 9.713], [1.484, 4.767, 12.096], [6.644, 10.159, 11.452], [3.552, 1.296, 5.965], [1.809, 5.321, 6.984], [1.466, 3.46, 18.051], [9.44, 5.14, 6.533], [1.423, 5.681, 8.537], [2.34, 0.419, 6.599], [9.469, 0.399, 14.497], [8.935, 7.883, 5.865], [7.305, 10.165, 7.451], [1.469, 9.295, 10.306], [9.45, 0.625, 12.901], [4.047, 4.688, 8.678], [1.264, 8.144, 6.364], [5.156, 1.198, 7.983], [0.493, 4.634, 6.263], [6.153, 8.012, 9.844], [6.19, 1.16, 11.83], [1.226, 2.056, 10.364], [9.471, 5.82, 8.011], [0.996, 1.225, 6.193], [10.416, 8.448, 5.46], [9.847, 3.171, 12.67], [2.024, 6.709, 6.117], [6.22, 2.295, 5.855], [6.49, 9.203, 6.402], [7.465, 2.416, 8.171], [5.609, 8.139, 7.258], [0.019, 7.086, 10.264], [2.268, 9.375, 6.077], [2.075, 0.687, 12.73], [5.518, 10.246, 5.668], [4.54, 4.985, 23.626], [5.969, 2.232, 17.121], [7.025, 10.234, 21.859], [8.5, 3.234, 23.246], [7.902, 2.619, 16.519], [1.107, 8.455, 20.004], [6.568, 6.619, 17.619], [1.775, 3.231, 21.86], [4.543, 8.483, 23.623], [7.022, 3.235, 21.863], [9.747, 3.242, 21.658], [4.543, 1.484, 23.623], [10.342, 6.917, 14.87], [5.91, 4.985, 22.153], [4.5, 10.236, 21.666], [1.746, 8.668, 15.39], [0.362, 0.888, 15.141], [1.775, 6.73, 21.862], [2.1, 1.479, 23.673], [9.795, 1.486, 23.612], [4.009, 8.766, 13.434], [0.662, 4.981, 22.145], [8.259, 4.479, 15.628], [7.354, 8.485, 23.674], [2.1, 4.978, 23.675], [7.853, 3.488, 18.446], [3.418, 9.212, 18.743], [3.065, 6.772, 17.792], [10.402, 8.49, 16.57], [0.665, 8.48, 22.143], [4.496, 6.736, 21.668], [2.951, 5.29, 19.91], [0.989, 9.922, 17.607], [3.756, 0.082, 15.939], [0.987, 2.41, 16.245], [0.443, 4.956, 19.994], [5.097, 10.189, 19.442], [0.665, 1.48, 22.142], [7.356, 1.483, 23.673], [0.341, 6.914, 17.652], [8.637, 8.827, 17.316], [3.304, 8.647, 16.696], [2.667, 3.351, 19.597], [2.1, 8.482, 23.674], [5.778, 8.451, 20.03], [7.024, 6.734, 21.864], [1.778, 10.231, 21.857], [6.811, 8.41, 16.78], [5.897, 9.934, 17.679], [3.013, 2.624, 16.01], [9.793, 4.986, 23.619], [6.018, 3.219, 19.115], [9.795, 8.482, 23.614], [8.501, 6.732, 23.247], [4.495, 3.239, 21.668], [9.748, 6.735, 21.658], [7.353, 4.984, 23.676], [3.246, 3.23, 23.252], [8.501, 10.232, 23.244], [5.912, 1.483, 22.152], [9.751, 10.234, 21.658], [3.247, 10.23, 23.25], [5.977, 1.45, 20.014], [3.613, 0.059, 13.83], [0.964, 1.612, 19.978], [1.421, 6.58, 19.264], [3.247, 6.73, 23.252], [5.913, 8.484, 22.151], [1.739, 10.274, 19.343], [7.362, 7.203, 14.949], [9.712, 2.253, 17.277], [8.876, 7.711, 13.411], [6.851, 5.701, 15.999], [1.645, 7.348, 14.065], [3.31, 4.853, 16.345], [5.27, 5.092, 15.42], [4.231, 3.764, 18.313], [4.93, 8.004, 15.907], [9.836, 5.101, 14.737], [8.23, 1.198, 15.201], [9.27, 9.287, 14.749], [4.783, 6.758, 13.79], [1.824, 7.491, 12.281], [10.1, 8.647, 12.243], [5.991, 4.938, 20.064], [4.12, 5.346, 12.341], [9.894, 3.204, 19.322], [0.674, 4.057, 15.296], [9.568, 5.625, 12.858], [3.436, 1.258, 18.814], [4.824, 6.562, 19.369], [4.194, 1.586, 16.983]]}, "structure_after_r2SCAN": {"cell_angstrom": [10.5, 10.5, 29.0], "elements": "O Si O O Si Si O O O O O Si O Si O Si O O Si O O O O Si Si O Si O Si O Si O O O Si Si O O Si O O O Si O Si O Si Si Si O O O Si Si O O O Si O O O O O O O Si O O O O O O O O O Hf Hf O O O O O O O O Hf O O O O O O O Hf O O O O O O Hf Hf O O O O Hf O Hf Hf O O O Hf Hf O O O O Hf O O O Hf O Hf O O O Hf Hf Hf O Hf O Hf O Hf Hf Hf Hf O O Hf Ga Ga Y O O O Ga O O Y O O O O Y O O O Y Ga", "tags": "10000011001001100010110110111100101010111001000100110000111000100000101021221112222212211222121221111221111112211112122111212222222222111122111111111111111111111111", "positions_angstrom": [[8.44, 9.304, 9.754], [5.124, 1.172, 6.345], [5.323, 3.706, 8.683], [8.865, 1.651, 6.048], [7.66, 2.62, 6.567], [10.136, 1.412, 7.018], [7.468, 2.011, 12.403], [3.45, 0.527, 10.501], [8.237, 4.099, 6.315], [4.528, 6.225, 8.689], [3.321, 6.555, 14.857], [8.641, 9.618, 8.175], [7.549, 8.554, 5.324], [2.493, 1.541, 11.362], [3.318, 2.82, 11.897], [0.167, 6.698, 8.709], [8.772, 8.165, 7.473], [3.753, 8.69, 9.15], [2.804, 9.928, 9.503], [9.89, 0.076, 7.897], [10.214, 4.173, 10.294], [5.103, 0.984, 12.954], [0.75, 8.021, 7.913], [10.509, 4.412, 11.874], [0.906, 8.154, 11.149], [2.434, 0.303, 8.209], [7.238, 8.797, 10.734], [7.62, 7.785, 11.956], [3.128, 4.411, 11.624], [3.188, 4.483, 10.011], [5.025, 7.752, 8.734], [9.002, 6.321, 5.505], [5.938, 1.867, 10.416], [10.246, 2.674, 8.047], [9.022, 1.838, 12.02], [6.013, 2.256, 8.88], [9.228, 1.78, 10.409], [3.163, 4.462, 7.286], [10.414, 2.648, 9.693], [1.567, 4.681, 12.126], [6.665, 10.111, 11.447], [3.552, 1.296, 5.965], [1.809, 5.321, 6.984], [1.942, 3.35, 17.63], [9.44, 5.14, 6.533], [1.423, 5.681, 8.537], [2.34, 0.419, 6.599], [9.643, 0.256, 14.321], [8.935, 7.883, 5.865], [7.305, 10.165, 7.451], [1.482, 9.338, 10.23], [9.535, 0.501, 12.734], [4.047, 4.688, 8.678], [1.264, 8.144, 6.364], [5.156, 1.198, 7.983], [0.493, 4.634, 6.263], [6.157, 7.985, 9.854], [6.228, 1.119, 11.821], [1.293, 2.049, 10.34], [9.471, 5.82, 8.011], [0.996, 1.225, 6.193], [10.416, 8.448, 5.46], [9.932, 3.063, 12.618], [2.024, 6.709, 6.117], [6.22, 2.295, 5.855], [6.49, 9.203, 6.402], [7.465, 2.416, 8.171], [5.609, 8.139, 7.258], [-0.006, 7.116, 10.241], [2.268, 9.375, 6.077], [2.138, 0.686, 12.685], [5.518, 10.246, 5.668], [5.182, 4.844, 23.251], [6.35, 2.173, 16.807], [7.666, 10.092, 21.483], [9.141, 3.093, 22.87], [8.294, 2.547, 16.294], [1.74, 8.33, 19.65], [7.027, 6.564, 17.332], [2.416, 3.09, 21.484], [5.184, 8.342, 23.248], [7.663, 3.094, 21.488], [10.389, 3.101, 21.283], [5.184, 1.343, 23.248], [10.773, 6.909, 14.634], [6.551, 4.844, 21.778], [5.142, 10.095, 21.291], [2.116, 8.848, 14.972], [0.56, 0.726, 14.92], [2.416, 6.59, 21.487], [2.742, 1.338, 23.298], [10.436, 1.345, 23.236], [4.156, 8.634, 13.214], [1.303, 4.84, 21.77], [8.674, 4.42, 15.487], [7.996, 8.344, 23.299], [2.741, 4.837, 23.3], [8.27, 3.244, 18.238], [3.972, 9.098, 18.271], [3.669, 6.574, 17.528], [10.876, 8.495, 16.302], [1.306, 8.339, 21.767], [5.138, 6.595, 21.292], [3.504, 5.15, 19.624], [1.397, 9.942, 17.337], [4.139, -0.122, 15.746], [1.373, 2.284, 15.886], [1.056, 4.769, 19.601], [5.655, 10.032, 19.046], [1.306, 1.339, 21.766], [7.997, 1.342, 23.298], [1.087, 6.934, 17.258], [9.193, 8.527, 17.238], [3.745, 8.306, 16.269], [3.091, 3.246, 19.228], [2.742, 8.341, 23.298], [6.357, 8.325, 19.654], [7.665, 6.592, 21.488], [2.419, 10.09, 21.481], [7.416, 8.356, 16.472], [6.589, 9.906, 17.345], [3.406, 2.414, 15.619], [10.435, 4.845, 23.244], [6.388, 3.047, 18.821], [10.436, 8.341, 23.239], [9.142, 6.591, 22.871], [5.136, 3.098, 21.293], [10.389, 6.594, 21.282], [7.994, 4.842, 23.301], [3.887, 3.089, 22.877], [9.143, 10.091, 22.868], [6.554, 1.342, 21.776], [10.392, 10.093, 21.282], [3.889, 10.089, 22.874], [6.538, 1.269, 19.666], [3.656, -0.1, 13.739], [1.529, 1.52, 19.611], [2.021, 6.454, 18.944], [3.888, 6.589, 22.877], [6.554, 8.343, 21.776], [2.324, 10.166, 18.983], [7.754, 7.005, 14.703], [10.149, 2.203, 16.95], [9.128, 7.561, 13.249], [7.194, 5.572, 15.784], [2.1, 7.412, 13.772], [3.676, 4.689, 16.051], [5.62, 5.023, 15.135], [4.649, 3.68, 17.938], [5.504, 7.997, 15.587], [10.246, 5.117, 14.662], [8.438, 1.056, 15.045], [9.367, 9.162, 14.659], [5.244, 6.772, 13.579], [2.029, 7.358, 11.982], [10.373, 8.66, 12.259], [6.556, 4.789, 19.695], [4.175, 5.326, 12.395], [10.36, 3.066, 19.0], [1.112, 4.011, 15.02], [9.697, 5.539, 12.787], [3.972, 1.172, 18.505], [5.403, 6.424, 19.028], [4.614, 1.437, 16.646]]}, "run_times": ["melt and quench of 2 cells with the learned potential PET-MAD, 64 runs (164 atoms): 1,965 to 5,488 s each on 4 vCPUs (AMD EPYC, Intel Xeon).", "r²SCAN relaxation, 127 runs (164 atoms): 103 to 983 s each on 16 vCPUs (AMD EPYC, Intel Xeon).", "HSE06 single point, 4 runs (164 atoms): 441 to 606 s each on 16 vCPUs (AMD EPYC)."]}